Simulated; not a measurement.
{"formula": "Bi2TeSe2", "space_group": "R-3m", "property": "point defect", "of": {"defect": "Sn on Bi's site"}, "method": {"name": "r²SCAN+rVV10 supercell at one k-point, searched from several starting structures in PBEsol, corrected for its size, and set against HSE06's band edges", "program": "VASP 6.6.1, with our DFT code for the band edges and the permittivity, and pydefect 0.10.1 for the correction", "known_error": "Twenty donors' levels were 0.15 eV from measured ones on average, but the seven deeper than 0.1 eV were 0.4 off and the worst 1.4; formation energies were 0.5 eV off for Schottky and Frenkel pairs, nearly all in halides, and a like calculation of neutral oxygen vacancies was 0.8 eV off."}, "notes": ["Charges from +1 to −1 were calculated, in a supercell of 50 atoms whose images lie 11.2 Å apart. There, at one mean-value k-point, away from Γ, VASP relaxed seven defect structures with PBEsol, and then, with r²SCAN+rVV10, the best at each charge that the defect held. A relaxation stops, often at its first step in the second functional, once it is predicted to gain under 4 meV more in the first or 8 meV in the second, and that gain is counted. One that runs out of steps may have up to 50 meV left. The size correction (after Kumagai and Oba) uses a static permittivity of 16 to 104 by axis.", "The remaining notes are on the crystal's structure and ground state.", "The ground state's two gaps alone don't show whether spin–orbit coupling has inverted the bands.", "Without spin–orbit coupling, the gap in r²SCAN+rVV10 of a compound of Pb, Bi or Po can be far wider than the real one, as it is in PbTe and Bi₂Te₃.", "With spin–orbit coupling a gap in r²SCAN+rVV10 is usually too narrow, unless the bands are inverted, so it needn't be nearer the real one than the gap without."], "caution": "Some of these results are doubtful; see the notes after them.", "structure": {"cell": {"a": 4.236, "c": 29.873}, "sites": [["Bi", "6c", 0, 0, 0.4043], ["Te", "3a", 0, 0, 0], ["Se", "6c", 0, 0, 0.2122]], "relaxed_in": "r²SCAN+rVV10", "starting_structure": "a calculated one from the Materials Project"}, "values": {"host_band_gap_eV": 1.19, "stable_charges": [1, -1], "further_charges_may_be_stable": true, "transition_levels": [{"charges": "+1/-1", "above_valence_band_eV": null, "below_conduction_band_eV": null}], "formation_energy_with_fermi_level_at_valence_band_top_eV": {"+1": null, "0": 0.34, "-1": 0.82}, "formation_energy_with_fermi_level_in_mid_gap_eV": 0.22, "growth_for_these_energies": {"favours_the_defect": "most", "chemical_potentials_from_elements_at_0_K_eV": {"Sn": -0.58, "Bi": -0.54}, "in_equilibrium_with": ["the phases into which the crystal would decompose, in its place", "solid Bi₂Te₂Se from the Materials Project", "solid SnSe₂ from the Materials Project", "solid SnSe from the Materials Project"]}, "capture_of_a_carrier": {"charge_before": 0, "captures": "electron", "zero_phonon_line_eV": 0.72, "relaxation_energy_eV": 0.23, "mean_phonon_energy_meV": 15, "huang_rhys_factor": 14.6, "classical_barrier_to_nonradiative_capture_eV": 0.27, "emission_peak_if_radiative_eV": 0.49, "emission_width_at_300_K_eV": 0.26}}, "ground_state": {"method": "r²SCAN+rVV10", "program": "our DFT code", "energy_above_hull_meV_per_atom": 41, "magnetic_order": "none"}, "notes_on_the_results": {"notes": ["Aligned by the mean electrostatic potential, HSE06's valence-band top lies 0.18 eV below r²SCAN+rVV10's, and its conduction-band bottom 0.03 eV above r²SCAN+rVV10's, whose gap is 0.98 eV with the supercell's settings. These values leave out spin–orbit coupling, which narrows the ground state's gap by 0.92 eV. Unless it is said below, a deep level stays put while those edges move, so its depth changes by that edge's shift.", "At a charge of −1, it has 3 Se at 2.87 Å and 3 Te at 3.27 Å, where Bi had 3 Se at 2.87 Å and 3 Te at 3.24 Å. At a charge of +1, it has 3 Se at 2.69 Å and 3 Te at 3.06 to 3.11 Å, where Bi had 3 Se at 2.87 Å and 3 Te at 3.24 Å.", "These energies put the crystal 41 meV per atom above its competing phases of other formulas, so it is taken as level with them, which narrows the chemical potentials' range or fixes them.", "At a charge of 0 the defect can capture an electron from the conduction-band bottom, which frees 0.72 eV. The atoms then move, by 2.9 amu^½ Å in mass-weighted distance, and give 0.23 eV to phonons, so the emission peaks at 0.49 eV. Of that relaxation, 0.07 eV is the correction for the cell's size, mostly for the ions' polarisation beyond it. The motion and its forces are only those within the cell. By the forces that set off that motion, the phonons' mean energy is 15 meV, and so the Huang–Rhys factor is 15. That makes the band 0.14 eV wide at half its height in the cold, and 0.26 eV at 300 K. The two states' parabolas cross 0.27 eV up, which is the classical barrier to capture without light. Any error in HSE06's gap passes into these energies. This capture is at the level (0/−1), 0.47 eV above the valence-band top and 0.72 eV below the conduction-band bottom. That isn't among the levels above, since the state at a charge of 0 misses being stable by 0.02 eV where it comes nearest. In that state, with one unpaired electron and 46% of the atoms' spin on one Sn and two Se, it has 3 Se at 2.76 Å and 3 Te at 3.21 Å, where Bi had 3 Se at 2.87 Å and 3 Te at 3.24 Å. Stiff modes rule the phonons' mean energy, so the Huang–Rhys factor is a lower bound. In our tests in GaN, this method's emission peaks were 0.15 to 0.9 eV too low.", "These numbers aren't settled, and are only for information. With the Fermi level at the valence-band top, the formation energy came out at −0.17 eV at a charge of +1. Counted from the valence-band top, the runs put the level (+1/−1) at 0.50 eV.", "With the Fermi level less than 0.38 eV below the conduction-band bottom its energy is below zero, so it would form until it had pushed the Fermi level back.", "The energy at a charge of +1 and the levels beside it aren't settled, since they turn on whether one of its orbitals shifts with a band edge from r²SCAN to HSE06. Only the nearest neighbours are listed, so longer bonds may be left out.", "The remaining notes are on the crystal's structure and ground state.", "Another structure of this formula, one from the Materials Project in space group R3m, lies 40 meV per atom below the crystal."]}, "run_times": {"this_property": ["Our DFT code, r²SCAN single point, 2 runs (5 atoms): 6 s (81 k-points) and 6 s (338 k-points) on 4 vCPUs (Intel Xeon).", "Our DFT code, r²SCAN single point with band energies, 4 runs (5 atoms): from 5 s (121 k-points, bands at 4 k-points) to 8 s (81 k-points, bands at 59 k-points) on 4 vCPUs, summing to 26 s.", "Our DFT code, HSE06 single point with band energies (5 atoms, 100 k-points, bands at 7 k-points): 65 s on 16 vCPUs (AMD EPYC).", "Our DFT code, r²SCAN DFPT Γ-point phonons, permittivity and Born charges with their ground state (5 atoms, 200 k-points, 1,350-point k-mesh for the density and further k-points of its own for the field's response): 44 s on 16 vCPUs (AMD EPYC).", "pydefect, finite-size charge corrections, 8 runs: 2 to 3 s each on 4 vCPUs, summing to 18 s.", "Its runs, timed or not, include those on the perfect crystal, and any on an element, but not those behind its hull of competing phases."]}}